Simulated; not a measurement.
{"formula": "Na3Cd2PtO6", "space_group": "C2/m", "property": "orbital make-up of the electronic states", "method": {"name": "r²SCAN, with Löwdin's projections of the states", "program": "our DFT code", "known_error": "In our tests on 61 crystals, our DFT code and VASP agreed within 0.05 eV on a centre and 1 point on a share nine times in ten, but another choice of orbitals often changes a share by 10 to 60% of itself, and typically moves a centre by 0.1 eV, or by 0.3 for an early metal's d and 0.7 for a metal's p."}, "notes": ["Our DFT code projects the states on free atoms' orbitals, made orthogonal by Löwdin's method, and our own script averages over energy, so counts and shares are approximate.", "A shell's centre is the mean energy of the middle 80% of its filled states, over all its element's atoms, and its marks are the means around their 10% and 90% points. Its count includes its share of the bonds, so a formally empty shell has one too.", "What a shell has below the lowest energy that is counted, as in the 2s bands of N, O and F, is left out, so its count can be short.", "In our tests against measurement (in arXiv:1505.05245 and arXiv:2007.11150), r²SCAN put the d states of Zn and Cd 1.6 to 3.2 eV too high.", "Energies are from the Fermi level, and states are counted down to −12 eV, or −17 for Cd 4d. A shell may have gaps between its marks, so its centre is a mean and needn't be a level. Weight in a distant band can pull a mark far out, and the centre too.", "Densities of states are of both spins, and are converged to about 5%, except beside narrow peaks and in dips. Those at the Fermi level are averaged over about 0.1 eV, so beside a steep edge they take in its tail.", "The rest of the states lies in shells that aren't named, such as most elements' outer s, or in no orbital, as between the atoms. Most metals' empty p shells aren't projected on, so their neighbours' counts and shares take in part of that weight.", "These states are calculated without spin–orbit coupling, which would split Pt 5d.", "The remaining notes are on the crystal's structure and ground state.", "Without a U, r²SCAN can turn an insulating oxide or halide with moments into a metal.", "r²SCAN can give a metal moments that are too large, or that the real one lacks, and can choose the wrong order."], "caution": "The crystal's structure or ground state is in some doubt; see the notes after the results.", "values": {"filled_shells": {"Cd 4d": {"electrons_per_atom": 9.9, "centre_eV": -6.86, "lower_mark_eV": -7.2, "upper_mark_eV": -5.0}, "Pt 5d": {"electrons_per_atom": 7.4, "centre_eV": -3.99, "lower_mark_eV": -6.1, "upper_mark_eV": -0.4}, "O 2p": {"electrons_per_atom": 5.1, "centre_eV": -2.56, "lower_mark_eV": -5.8, "upper_mark_eV": -0.6}}, "states_at_the_fermi_level_per_eV_per_atom": 0.38, "mean_states_per_eV_per_atom_in_ranges_from_the_fermi_level": {"−1.5 to 0 eV": 0.7, "−0.3 to 0 eV": 0.55, "0 to 0.3 eV": 0.25, "0 to 1.5 eV": 0.056}, "shares_at_the_fermi_level_percent": {"O 2p": 61, "Pt 5d": 32, "Cd 4d": 3, "the rest": 4}, "states_at_the_fermi_level_per_eV_per_atom_of_its_element": {"Cd 4d": 0.064, "Pt 5d": 1.48, "O 2p": 0.46}}, "structure": {"cell": {"a": 5.688, "b": 9.822, "c": 5.637, "beta": 110.27}, "sites": [["Na", "2a", 0, 0, 0], ["Na", "4g", 0, 0.333, 0], ["Cd", "4h", 0, 0.1676, 0.5], ["Pt", "2d", 0, 0.5, 0.5], ["O", "4i", 0.2783, 0, 0.7083], ["O", "8j", 0.2189, 0.3528, 0.7175]], "relaxed_in": "r²SCAN", "starting_structure": "a calculated one from the Alexandria database"}, "ground_state": {"method": "r²SCAN", "program": "our DFT code", "energy_above_hull_meV_per_atom": 0, "magnetic_order": "ferromagnetic", "kind_of_order_is_decided_in_this_method": false}, "notes_on_the_results": {"notes": ["Within 1.5 eV of the Fermi level the density of states, per eV and atom and averaged over about 0.1 eV, is highest (0.87) at −1.00 eV. It stays above half of that from −2.93 to −0.08 eV, which reaches beyond those 1.5 eV. Within 1.5 eV of the Fermi level it is lowest (0.000) at the upper end of that range.", "The remaining notes are on the crystal's structure and ground state.", "The magnetic order is undecided, since the lowest states are too close to rank with confidence.", "The ground state's Fermi level lies about 0.4 eV below a gap of about 2.1 eV, with 1 hole between them for every 12 atoms.", "Spin–orbit coupling takes the ground state's density of states at the Fermi level from 0.38 to 0.49 per eV per atom."]}, "run_times": {"this_property": ["Our DFT code, r²SCAN single point with density of states (12 atoms, 448 k-points, 2,548-point k-mesh for the density of states, spin-polarised): 2.1 min on 16 vCPUs (Intel Xeon)."]}}